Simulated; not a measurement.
{"formula": "CuN3", "space_group": "I4_1/amd", "property": "surface energy and band edges", "of": {"face": "(1 0 0)", "terminations": ["N, with CuN at 0.52 Å beneath it as cut", "CuN3, with N at 1.46 Å beneath it as cut"]}, "method": {"name": "r²SCAN+rVV10 on a slab, with HSE06 for the band edges that are marked so", "program": "dft", "known_error": "In our tests on ten faces, ionisation energies were on average 0.4 eV off in HSE06 and 0.8 in r²SCAN, and up to 1.1 and 1.7 too low (MgO), and seven faces' affinities 0.3 and 0.4 eV off on average, and up to 0.9 and 1.2; the surface energy is untested."}, "notes": ["The cut breaks 17.4 Cu–N (2.49 Å) bonds per nm², for the two new faces together.", "The slab's two sides differ, so its energy and stress are their means, and any pair of numbers is in the order of the terminations.", "The slab is bare and stoichiometric. A learned potential (PET-OMat) chose its cut and starting positions, from which r²SCAN+rVV10 relaxed it, with its middle held. A reconstruction may have been missed.", "The remaining notes are on the crystal's structure and ground state.", "r²SCAN makes azides too stable beside N₂. So an azide can seem stable though the real one would release energy by giving off N₂."], "caution": "Some of these results are doubtful; see the notes after them.", "structure": {"origin_choice": 2, "cell": {"a": 7.915, "c": 5.811}, "sites": [["Cu", "8c", 0, 0, 0], ["N", "8d", 0, 0, 0.5], ["N", "16h", 0, 0.0653, 0.6824]], "relaxed_in": "r²SCAN+rVV10", "starting_structure": "a calculated one from the Materials Project", "slab": {"atoms": 80, "thickness_A": 19.8, "surface_cell": {"a": 5.81, "b": 7.91, "gamma": 90.0}}}, "values": {"mean_surface_energy_J_per_m2": 0.24, "ionisation_energy_eV": [4.96, 4.52], "electron_affinity_eV": [3.88, 3.44], "ionisation_energy_hse06_eV": [5.58, 5.14], "electron_affinity_hse06_eV": [3.54, 3.1], "mean_tensile_surface_stress_averaged_over_directions_N_per_m": 0.4, "outer_atoms_move_out_from_slab_middle_A": [{"N": -0.12}, {"N": -0.16, "Cu": -0.35}]}, "ground_state": {"method": "r²SCAN+rVV10", "program": "dft", "energy_above_hull_meV_per_atom": 598, "magnetic_order": "none"}, "notes_on_the_results": {"notes": ["Another cut of this face, which the learned potential puts about as low or lower, wasn't calculated to the end or failed a check.", "The remaining notes are on the crystal's structure and ground state.", "The crystal's relaxation began in space group I4_1/a with 16 atoms in the primitive cell, and ended within 0.03 Å of the higher symmetry of space group I4_1/amd.", "The crystal's strongest bonds, judged by their lengths, formed chains before its relaxation, and now form a three-dimensional network.", "At its size, the gap in r²SCAN+rVV10 is typically 20 to 40% too narrow, by our tests, and can be under half the real one."]}, "run_times": {"this_property": ["The learned potential PET-OMat, first guess at the structure, which DFT may not use (16 atoms): 9 s on 4 vCPUs (AMD EPYC).", "The learned potential PET-OMat, screening and relaxations of candidate slabs, 3 runs (at most 128 atoms): from 2.6 min (1 face) to 11 min (12 faces) on 16 vCPUs (AMD EPYC), summing to 17 min.", "r²SCAN+rVV10 relaxation in a fixed cell, 7 runs (9 k-points, cell with vacuum): from 14 s (32 atoms, 8 steps) to 2.3 min (80 atoms, 15 steps) on 16 vCPUs, summing to 6.0 min.", "r²SCAN+rVV10 single point, 7 runs (cell with vacuum): from 12 s (48 atoms, 12 k-points) to 36 s (80 atoms, 8 k-points) on 16 vCPUs (AMD EPYC), summing to 2.7 min.", "r²SCAN+rVV10 single point, 6 runs: from 8 s (16 atoms, 80 k-points) to 22 s (48 atoms, 6 k-points, cell with vacuum) on 4 vCPUs (AMD EPYC), summing to 87 s.", "r²SCAN+rVV10 single point with band energies, 2 runs (cell with vacuum): 30 s (48 atoms, 16 k-points, bands at 26 k-points) and 56 s (80 atoms, 12 k-points, bands at 22 k-points) on 16 vCPUs (AMD EPYC).", "r²SCAN+rVV10 single point with band energies, 2 runs (16 atoms, bands at 1 k-point): 6 s (45 k-points) and 8 s (5×5×5 k-mesh) on 4 vCPUs (AMD EPYC).", "HSE06 single point with band energies (16 atoms, 5×5×5 k-mesh, bands at 1 k-point): 21 s on 16 vCPUs (AMD EPYC).", "HSE06 single point, 2 runs (cell with vacuum): 2.8 min (32 atoms, 9 k-points) and 6.6 min (48 atoms, 6 k-points) on 16 vCPUs (AMD EPYC).", "Together these used 10 vCPU-hours.", "These runs were for 5 cuts of its faces together."]}}